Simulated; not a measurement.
{"formula": "LaVO3", "space_group": "P2_1/c", "property": "magnetic ground state among collinear orders", "method": {"name": "r²SCAN+U (U = 1 eV on V)", "program": "dft", "known_error": "On oxides and halides with a U in our tests, it told rightly whether a magnet has a net moment or is an antiferromagnet in 158 of 184, missed measured ordered moments by 0.3 μB on average, and gave an order to 10 of 11 that really have none."}, "notes": ["The moments are spins alone, and a site's is that within a sphere whose radius is about 0.4 of its atom's shortest bond.", "A label such as V1 counts that element's sites, in the structure's order.", "In our tests on oxides, the gap in r²SCAN with a U missed measured ones by 0.5 eV on average, and was about as often too wide as too narrow.", "With a U, an order of the d orbitals can distort a crystal far more than it really does."], "caution": "Some of these results are doubtful; see the notes after them.", "values": {"magnetic_order": "antiferromagnetic", "kind_of_order_is_decided_in_this_method": true, "net_moment_μB_per_formula_unit": 0.0, "site_moments_μB": {"V1": [1.47, -1.47], "V2": [1.47, -1.47]}, "list_of_orders": [{"order": "the ground state's order (spins opposed in none of the V1–V2 pairs at 3.87 Å, all of the V1–V1 pairs at 3.96 Å, all of the V2–V2 pairs at 3.96 Å and none of the V1–V1 pairs at 5.58 Å)", "energy_meV_per_magnetic_atom": -27}, {"order": "spins opposed in half of the V1–V2 pairs at 3.87 Å, none of the V1–V1 pairs at 3.96 Å, all of the V2–V2 pairs at 3.96 Å and none of the V1–V1 pairs at 5.58 Å", "energy_meV_per_magnetic_atom": -7.6}, {"order": "spins opposed in half of the V1–V2 pairs at 3.87 Å, half of the V1–V1 pairs at 3.96 Å, half of the V2–V2 pairs at 3.96 Å and all of the V1–V1 pairs at 5.58 Å", "energy_meV_per_magnetic_atom": -6.6}, {"order": "parallel spins", "energy_meV_per_magnetic_atom": 0}, {"order": "spins opposed in all of the V1–V2 pairs at 3.87 Å, all of the V1–V1 pairs at 3.96 Å, all of the V2–V2 pairs at 3.96 Å and none of the V1–V1 pairs at 5.58 Å", "energy_meV_per_magnetic_atom": 0.6}]}, "structure": {"cell": {"a": 7.739, "b": 5.579, "c": 5.63, "beta": 90.21}, "sites": [["La", "4e", 0.2501, 0.0086, 0.4647], ["V", "2a", 0, 0, 0], ["V", "2b", 0.5, 0, 0], ["O", "4e", 0.0395, 0.2179, 0.7082], ["O", "4e", 0.25, 0.5729, 0.5134], ["O", "4e", 0.4599, 0.2096, 0.7196]], "relaxed_in": "r²SCAN+U (U = 1 eV on V)", "starting_structure": "a measured one from the Crystallography Open Database"}, "measured": ["The measured magnetic order is antiferromagnetic, in a C-type pattern, by neutron diffraction, on a single crystal (Tung et al., arXiv:0807.4195, 2008).", "The measured ordered moment of its V atoms is about 1.3 μB, by neutron scattering (quoted by Miyasaka et al., arXiv:cond-mat/0207664, 2002).", "A real order can be non-collinear, or repeat over a longer distance than any of the few arrangements that are calculated.", "An ordered moment that is measured by neutrons includes the orbital part, and in an antiferromagnet is lowered by zero-point fluctuations of the spins, while a calculated one is the spin within a sphere."], "ground_state": {"method": "r²SCAN+U", "program": "dft", "energy_above_hull_meV_per_atom": 0}, "notes_on_the_results": {"notes": ["By their coarse meshes of k-points, the list's energies can be several meV off.", "The crystal's structure is within 0.1 Å of space group Pnma.", "The crystal's relaxation began in space group Pnma with 20 atoms in the primitive cell, and didn't keep that symmetry.", "The lowest calculated mixture of competing phases rests on the fitted energy of V, with which that metal's compounds are usually off by 0.1 eV for each of its atoms, and seldom by over 0.3. Alloys and other metal-rich compounds of V are left out in r²SCAN+U, and one of them might lower the mixture.", "Spins are parallel out to 3.87 Å, and opposed in all of the V1–V1 pairs at 3.96 Å and in all of the V2–V2 pairs at 3.96 Å. The spins form alternating (001) layers, 2.8 Å apart. The pairs that O bridges at over 140° are V–O–V at 3.87 Å (156°), all parallel; and V–O–V at 3.96 Å (156°), all opposed.", "This is the lowest state found from 40 collinear starts. The list's distances and energies, per V, are from rougher runs with fewer k-points, on one structure close to the final one. With the two compared states relaxed and with the full k-points, this state lies 25 meV per V below parallel spins. The comparison of the orders took in three patterns of the longer V–O bonds within the crystal's VO₂ sheets, which hold its axes of 5.579 and 5.630 Å and lie 3.87 Å apart. Started afresh with the longer bonds lying nearer to the axis of 5.579 Å in every sheet, and then relaxed, the orders end at these energies in meV per V above this state: parallel spins, +206 (it ends as a metal and with other long bonds); opposed sheets (A type), +15.1 (it ends with other long bonds); spins opposed only within the sheets (C type), +35; all neighbours opposed (G type), +16.3. Started afresh with the longer bonds lying nearer to each of those axes in turn, from sheet to sheet, and then relaxed, the orders end at these energies in meV per V above this state: parallel spins, +37; opposed sheets (A type), +15.1 (it ends with other long bonds); spins opposed only within the sheets (C type), 0; all neighbours opposed (G type), +25. Started afresh with the longer bonds lying nearer to the axis of 5.630 Å in every sheet, and then relaxed, the orders end at these energies in meV per V above this state: parallel spins, +206 (it ends as a metal); opposed sheets (A type), +15.1 (it ends with other long bonds); spins opposed only within the sheets (C type), +48; all neighbours opposed (G type), +23. Started afresh in those ways, parallel spins never reached the lowest state that they have from another start, which lies at +25. Started afresh in those ways, opposed sheets (A type) never reached the lowest state that they have from another start, which lies at +11.9. The list leaves out further states.", "The electrons with a U may settle in several states, and this is the lowest that a search found in this cell. The orbitals with a U have less symmetry than the starting structure, and the atoms were free to follow."]}}